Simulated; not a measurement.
{"material": "amorphous Ti₄₄Si₃₃Ta₂₃ oxide", "family": "optical oxide films and glasses", "design": {"base": "Ti", "second": "Si", "second_percent": 33, "third": "Ta", "third_percent": 23, "fourth": null, "fourth_percent": 0}, "nominal_atomic_percent": {"O": 67.9, "Si": 10.59, "Ta": 7.38, "Ti": 14.13}, "method": "One cell of this glass, which learned potentials quenched from the melt and DFT then relaxed. One cell's values scatter about the glass's. Springs kept the hot anions from pairing. So fast a quench leaves more disorder than a real glass has, and the composition may really crystallise or unmix. VASP then calculated the cells in r²SCAN+rVV10 at one k-point, without spin. A learned potential proposes how the ions follow a strain or a field, and directions in which it slides are pinned. That can leave one cell's modulus a fifth too high. The moduli are Voigt's averages, an upper bound. Neighbours are counted within 1.32 times the cation's usual distance to its three nearest anions, and their means are over the cations. The mean bond length averages each kind of bond's median. The formation energy is from the elements' crystals and molecules, with no correction. The electrons' responses are plain r²SCAN's. The spectrum is of independent electrons on a finer mesh, with the empty bands raised by HSE06's shift. Tauc's line is fitted where α is 30,000 to 200,000 per cm, and no gap is given where it ends well below the cells' lowest transitions. The index is at 633 nm, from ε∞ in a finite field, with that spectrum's dispersion.", "check_against_measurements": {"summary": "Against measurements on dense films and bulk glasses of oxides and oxynitrides, this method's mean error, and its root-mean-square error in a change, were: density 1% low and 5% (45 cases); Young's modulus 18% low and 21% (29 cases); index 1% high and 3% (34 cases); dielectric constant κ 3% low and 37% (76 cases); Tauc gap 13% low and 23% (31 cases, and 1 with no value). Over amorphous materials of all sorts, they were 1% high and 2% for 50 bond lengths, and 1% high and 13% for 53 coordination numbers. No formation energy or thermal conductivity was compared.", "properties": {"density": {"bar": "met", "least_change_taken_as_resolved": "12%"}, "Young's modulus": {"bar": "missed, with an error in a change of 21% (23% among films), against a bar of 11% and 64% for predicting no change", "least_change_taken_as_resolved": "26%"}, "refractive index": {"bar": "missed, with an error in a change of 4.1% among films, against a bar of 3.5% and 19% for predicting no change", "least_change_taken_as_resolved": "7%"}, "dielectric constant κ": {"bar": "missed, with an error in a change of 37% (45% among films), against a bar of 15% and 90% for predicting no change", "least_change_taken_as_resolved": "57%"}, "Tauc gap": {"bar": "missed, with an error in a change of 23%, against a bar of 9% and 39% for predicting no change", "least_change_taken_as_resolved": "26%"}, "mean bond length": {"bar": "missed, with an error in a change of 2.7% among films, against a bar of 2% and 22% for predicting no change", "least_change_taken_as_resolved": "4%"}, "mean coordination number": {"bar": "missed, with an error in a change of 13% (15% among films), against a bar of 10% and 69% for predicting no change", "least_change_taken_as_resolved": "17%"}}}, "atoms_in_the_cell": {"O": 68, "Si": 10, "Ta": 8, "Ti": 14}, "density_g_per_cm3": 4.17, "youngs_modulus_gpa": 72.893, "mean_coordination": 4.812, "mean_bond_length_angstrom": 1.827, "formation_energy_ev_per_atom": -3.081, "static_dielectric_constant": 10.592, "refractive_index": 1.907, "tauc_gap_ev": 4.632, "bulk_modulus_gpa": 40.654, "shear_modulus_gpa": 30.343, "electronic_dielectric_constant": 3.495, "hse06_gap_between_levels_at_gamma_ev": 4.694, "failures": [], "structure_from_the_learned_potential": {"cubic_cell_side_angstrom": 11.13, "positions_angstrom": {"O": [[2.337, 5.668, 6.786], [11.028, 4.548, 1.025], [7.466, 5.194, 8.107], [7.012, 6.705, 2.946], [4.954, 4.865, 3.204], [0.042, 1.196, 4.641], [3.715, 9.958, 3.761], [4.566, 3.224, 0.869], [9.422, 10.159, 5.065], [0.704, 2.979, 3.021], [1.117, 4.433, 8.63], [10.779, 5.544, 6.18], [1.604, 3.288, 5.484], [5.525, 7.789, 7.76], [7.166, 5.261, 5.486], [8.43, 5.056, 10.507], [1.344, 2.425, 0.54], [0.731, 7.626, 1.072], [7.9, 7.507, 9.481], [7.38, 3.067, 0.739], [3.089, 8.37, 6.969], [0.556, 8.157, 5.675], [5.102, 9.909, 5.756], [5.817, 5.644, 0.856], [9.286, 7.16, 4.228], [4.947, 1.494, 5.417], [7.532, 8.517, 0.966], [2.093, 9.884, 1.544], [6.781, 2.966, 6.72], [7.396, 0.678, 5.419], [9.446, 10.013, 9.028], [5.216, 7.84, 10.685], [9.886, 9.153, 2.539], [0.601, 6.009, 3.386], [2.947, 0.505, 9.782], [9.245, 6.375, 1.517], [6.693, 2.96, 4.128], [4.778, 7.228, 5.239], [8.364, 11.008, 0.226], [9.905, 6.064, 8.692], [0.583, 10.46, 10.66], [10.953, 0.149, 1.75], [7.573, 9.618, 6.792], [1.124, 1.941, 7.718], [3.476, 2.429, 7.647], [6.563, 10.08, 9.393], [4.476, 10.435, 0.174], [4.593, 10.945, 8.085], [10.556, 1.198, 9.657], [8.776, 0.664, 3.071], [7.071, 9.298, 4.187], [9.855, 8.663, 11.061], [6.208, 1.144, 1.558], [3.278, 6.444, 0.588], [1.033, 9.936, 3.817], [2.503, 7.783, 3.121], [5.009, 8.249, 2.435], [0.912, 7.728, 8.282], [2.538, 10.962, 6.344], [5.736, 1.81, 10.162], [2.594, 1.329, 4.005], [9.668, 2.387, 0.913], [5.083, 5.029, 6.995], [0.824, 10.485, 8.091], [8.372, 4.341, 2.758], [2.776, 8.583, 10.177], [2.363, 4.625, 1.863], [3.653, 6.417, 8.999]], "Si": [[6.625, 4.579, 6.885], [7.818, 10.239, 5.303], [3.738, 7.269, 10.356], [6.474, 2.007, 5.418], [2.361, 9.389, 3.066], [1.115, 3.627, 1.62], [8.38, 5.976, 9.172], [1.282, 2.226, 4.33], [10.852, 10.784, 9.227], [5.889, 2.404, 0.533]], "Ta": [[10.478, 10.865, 3.681], [0.447, 5.958, 7.834], [9.119, 4.509, 1.031], [3.975, 6.604, 7.061], [8.187, 9.212, 10.285], [6.786, 4.869, 3.703], [8.122, 1.203, 1.449], [5.827, 9.546, 7.502]], "Ti": [[10.918, 6.734, 4.808], [3.697, 0.266, 5.038], [5.259, 8.62, 4.241], [2.04, 3.453, 7.257], [8.635, 7.65, 2.599], [5.994, 7.498, 1.171], [1.72, 6.549, 2.049], [2.536, 0.871, 7.948], [5.044, 0.184, 9.844], [11.093, 1.304, 0.275], [4.322, 4.905, 1.476], [11.052, 9.265, 1.048], [1.437, 8.974, 7.028], [2.714, 10.175, 10.951]]}}, "structure_relaxed_by_dft": {"cubic_cell_side_angstrom": 11.156, "positions_angstrom": {"O": [[2.32, 5.703, 6.761], [11.066, 4.539, 1.023], [7.353, 5.239, 8.16], [7.028, 6.738, 2.936], [4.986, 4.888, 3.182], [0.099, 1.148, 4.605], [3.681, 9.926, 3.845], [4.645, 3.282, 0.793], [9.431, 10.174, 5.114], [0.745, 3.007, 3.044], [0.905, 4.514, 8.494], [10.766, 5.234, 5.988], [1.708, 3.19, 5.493], [5.481, 7.847, 7.769], [7.165, 5.308, 5.486], [8.67, 5.112, 10.393], [1.358, 2.405, 0.559], [0.773, 7.631, 1.035], [7.883, 7.544, 9.524], [7.474, 3.105, 0.596], [3.004, 8.439, 6.994], [0.422, 7.711, 6.039], [5.106, 9.996, 5.791], [5.875, 5.692, 0.847], [9.272, 7.092, 4.227], [4.966, 1.576, 5.425], [7.541, 8.571, 0.982], [2.077, 9.889, 1.631], [6.787, 3.02, 6.734], [7.412, 0.709, 5.448], [9.473, 10.03, 9.079], [5.236, 7.895, 10.708], [9.944, 9.126, 2.567], [0.587, 5.964, 3.297], [2.972, 0.505, 9.877], [9.245, 6.381, 1.481], [6.758, 2.992, 4.135], [4.732, 7.305, 5.265], [8.4, 11.034, 0.252], [9.772, 6.247, 8.325], [0.592, 10.452, 10.702], [10.999, 0.101, 1.78], [7.572, 9.677, 6.845], [1.147, 1.954, 7.798], [3.477, 2.567, 7.783], [6.571, 10.106, 9.44], [4.505, 10.471, 0.271], [4.586, 10.985, 8.166], [10.617, 1.18, 9.704], [8.809, 0.616, 3.087], [7.065, 9.346, 4.234], [9.859, 8.67, 11.113], [6.267, 1.246, 1.558], [3.321, 6.482, 0.576], [0.995, 9.803, 3.956], [2.503, 7.744, 3.142], [5.015, 8.288, 2.46], [0.939, 7.642, 8.528], [2.63, 0.096, 6.372], [5.783, 1.788, 10.159], [2.637, 1.286, 3.882], [9.736, 2.37, 0.949], [5.045, 5.078, 6.96], [0.809, 10.467, 8.104], [8.36, 4.352, 2.675], [2.814, 8.671, 10.227], [2.398, 4.623, 1.809], [3.652, 6.48, 9.008]], "Si": [[6.596, 4.631, 6.881], [7.823, 10.288, 5.348], [3.754, 7.329, 10.372], [6.506, 2.054, 5.434], [2.33, 9.353, 3.147], [1.134, 3.63, 1.626], [8.38, 6.047, 9.095], [1.345, 2.177, 4.3], [10.893, 10.789, 9.268], [5.971, 2.457, 0.47]], "Ta": [[10.499, 10.832, 3.71], [0.343, 6.029, 7.606], [9.156, 4.513, 0.951], [3.951, 6.651, 7.065], [8.199, 9.244, 10.328], [6.818, 4.894, 3.691], [8.184, 1.224, 1.468], [5.817, 9.607, 7.532]], "Ti": [[10.879, 6.533, 4.76], [3.739, 0.324, 5.031], [5.249, 8.684, 4.267], [1.982, 3.483, 7.276], [8.665, 7.637, 2.595], [5.998, 7.556, 1.182], [1.747, 6.545, 2.018], [2.632, 0.969, 8.029], [5.075, 0.158, 9.928], [11.141, 1.27, 0.304], [4.37, 4.936, 1.446], [11.088, 9.248, 1.049], [1.317, 8.823, 7.256], [2.744, 10.234, 11.072]]}}, "run_times": ["melt and quench on the learned potential PET-MAD-S 1.6, 5 runs (96 to 103 atoms): 7,433 to 8,847 s each on 4 vCPUs (AMD EPYC).", "r²SCAN+rVV10 relaxation in VASP, 6 runs (96 to 103 atoms): 530 to 3,626 s each on 16 vCPUs (AMD EPYC, Intel Xeon).", "r²SCAN response to a field in VASP, 4 runs (99 to 103 atoms): 1,497 to 1,653 s each on 16 vCPUs (AMD EPYC, Intel Xeon).", "r²SCAN+rVV10 force constants in VASP, 4 runs (99 to 103 atoms): 579 to 944 s each on 16 vCPUs (AMD EPYC, Intel Xeon).", "r²SCAN+rVV10 elastic constants in VASP, 5 runs (96 to 103 atoms): 806 to 1,267 s each on 16 vCPUs (AMD EPYC, Intel Xeon).", "HSE06 levels in VASP, 4 runs (99 to 103 atoms): 146 to 345 s each on 16 vCPUs (AMD EPYC, Intel Xeon).", "r²SCAN optical spectrum in VASP, 4 runs (99 to 103 atoms): 466 to 949 s each on 16 vCPUs (AMD EPYC, Intel Xeon).", "melt and quench on the learned potential PET-MAD-S 1.6 (with VASP's single points, to correct its pressure) (100 atoms): 5,406 s on 4 vCPUs (AMD EPYC).", "r²SCAN response to a field in VASP (again, by damped steps, as the Born charges had missed their sum rule) (100 atoms): 1,855 s on 16 vCPUs (Intel Xeon).", "r²SCAN+rVV10 elastic constants in VASP, with no result: 998 s on 16 vCPUs (AMD EPYC)."]}